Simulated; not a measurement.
{"formula": "CaY5Sb6", "space_group": "C2/m", "property": "orbital make-up of the electronic states", "method": {"name": "r²SCAN+rVV10, with Löwdin's projections of the states", "program": "our DFT code", "known_error": "In our tests on 61 crystals, our DFT code and VASP agreed within 0.05 eV on a centre and 1 point on a share nine times in ten, but another choice of orbitals often changes a share by 10 to 60% of itself, and typically moves a centre by 0.1 eV, or by 0.3 for an early metal's d and 0.7 for a metal's p."}, "notes": ["Our DFT code projects the states on free atoms' orbitals, made orthogonal by Löwdin's method, and our own script averages over energy, so counts and shares are approximate.", "A shell's centre is the mean energy of the middle 80% of its filled states, over all its element's atoms, and its marks are the means around their 10% and 90% points. Its count includes its share of the bonds, so a formally empty shell has one too.", "Energies are from the Fermi level, and states are counted down to −17 eV. A shell may have gaps between its marks, so its centre is a mean and needn't be a level. Weight in a distant band can pull a mark far out, and the centre too.", "Densities of states are of both spins, and are converged to about 5%, except beside narrow peaks and in dips. Those at the Fermi level are averaged over about 0.1 eV, so beside a steep edge they take in its tail.", "The rest of the states lies in shells that aren't named, such as most elements' outer s, or in no orbital, as between the atoms. Most metals' empty p shells aren't projected on, so their neighbours' counts and shares take in part of that weight.", "The empty d shell of Ca is projected on for the shares, and not for the counts.", "The d shells of Ca and Y are wide enough to take in part of the neighbours' states, so their weight in the filled states and at the Fermi level can be too high.", "These states are calculated without spin–orbit coupling, which would split Sb 5p."], "values": {"filled_shells": {"Y 4d": {"electrons_per_atom": 2.0, "centre_eV": null, "lower_mark_eV": null, "upper_mark_eV": -0.7}, "Sb 5s": {"electrons_per_atom": 1.6, "centre_eV": -8.51, "lower_mark_eV": -9.0, "upper_mark_eV": -7.7}, "Sb 5p": {"electrons_per_atom": 4.0, "centre_eV": -1.62, "lower_mark_eV": -2.9, "upper_mark_eV": -0.5}}, "states_at_the_fermi_level_per_eV_per_atom": 0.21, "mean_states_per_eV_per_atom_in_ranges_from_the_fermi_level": {"−1.5 to 0 eV": 1.02, "−0.3 to 0 eV": 0.34, "0 to 0.3 eV": 0.16, "0 to 1.5 eV": 0.14}, "shares_at_the_fermi_level_percent": {"Sb 5p": 68, "Y 4d": 25, "Ca 3d": 4, "Sb 5s": 1, "the rest": 2}, "states_at_the_fermi_level_per_eV_per_atom_of_its_element": {"Ca 3d": 0.11, "Y 4d": 0.13, "Sb 5s": 0.002, "Sb 5p": 0.29}}, "structure": {"cell": {"a": 7.605, "b": 13.166, "c": 7.602, "beta": 109.42}, "sites": [["Ca", "2a", 0, 0, 0], ["Y", "2d", 0, 0.5, 0.5], ["Y", "4g", 0, 0.3327, 0], ["Y", "4h", 0, 0.165, 0.5], ["Sb", "4i", 0.2542, 0, 0.7483], ["Sb", "8j", 0.2466, 0.331, 0.7474]], "relaxed_in": "r²SCAN+rVV10", "starting_structure": "a calculated one from the Alexandria database"}, "ground_state": {"method": "r²SCAN+rVV10", "program": "our DFT code", "energy_above_hull_meV_per_atom": 22, "magnetic_order": "none"}, "notes_on_the_results": {"notes": ["Part of Y 4d lies far down, among the s bands, which pull its lower mark down to −7.2 eV, and can pull its centre too, which comes out at −1.99 eV, so neither is given as a value.", "Within 1.5 eV of the Fermi level the density of states, per eV and atom and averaged over about 0.1 eV, is highest (1.83) at −1.30 eV. It stays above half of that from −1.73 to −0.73 eV, which reaches beyond those 1.5 eV. Within 1.5 eV of the Fermi level it is lowest (0.080) at +0.50 eV."]}, "run_times": {"this_property": ["Our DFT code, r²SCAN+rVV10 single point with density of states, 2 runs (12 atoms, 180 k-points, 1,089-point k-mesh for the density of states): 73 to 74 s each on 16 vCPUs (AMD EPYC).", "Of these, the runs added for the analysis of the shells (methods run: r²SCAN+rVV10) used 19 vCPU-minutes.", "Of these, the runs added for the analysis of the Fermi level (methods run: r²SCAN+rVV10) used 20 vCPU-minutes.", "A calculation may also rest on runs that weren't added for it."]}}